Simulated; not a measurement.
{"formula": "BaNiScS3", "space_group": "Cmcm", "property": "electric field gradients and quadrupole couplings", "method": {"name": "r²SCAN", "program": "our DFT code", "known_error": "In our tests on 74 crystals, none a known magnet or with a U, 83 quadrupole couplings lay typically 10% from the measured ones, but small ones can be far off, and in four salts with nearly degenerate d orbitals Fe's Mössbauer splittings were mostly 1.6 to 3 times too large."}, "notes": ["The gradients are for atoms at rest. Vzz is the tensor's principal value of largest size. A coupling is the size of eQVzz/h, for the isotope's tabulated quadrupole moment Q (Stone, IAEA, INDC(NDS)-0833, 2021). A site's number counts its element's sites in the structure's order.", "The gradient at Ni is less sure than the known error says. In our repeats of gradients over 0.3 × 10²¹ V/m² that passed our other checks, our DFT code's and VASP's sizes differed by over a quarter at 17 of 48 sites of Ni and 12 of 44 of Ir, against 4% of all others.", "The remaining notes are on the crystal's structure and ground state.", "Without a U, r²SCAN can turn an insulating sulfide or selenide with moments into a metal, as r²SCAN did GaV₄S₈ in our tests, though most such metals had no gap in HSE06 either.", "r²SCAN can give a metal moments that are too large, or that the real one lacks, and can choose the wrong order."], "caution": "Some of these results are doubtful; see the notes after them.", "values": {"sites": {"Ba": {"Vzz_1e21_V_per_m2": -4.79, "asymmetry": 0.85, "isotope": "137Ba", "quadrupole_coupling_size_MHz": 27.4, "highest_NQR_line_MHz": 15.2}, "Ni": {"Vzz_1e21_V_per_m2": 9.82, "asymmetry": 0.34, "isotope": "61Ni", "quadrupole_coupling_size_MHz": 38.5, "highest_NQR_line_MHz": 19.6}, "Sc": {"Vzz_1e21_V_per_m2": 1.14, "asymmetry": 0.11, "isotope": "45Sc", "quadrupole_coupling_size_MHz": 6.09, "highest_NQR_line_MHz": 1.3}, "S1": {"Vzz_1e21_V_per_m2": 3.92, "asymmetry": 0.48, "isotope": "33S", "quadrupole_coupling_size_MHz": 6.58, "highest_NQR_line_MHz": 3.42}, "S2": {"Vzz_1e21_V_per_m2": 3.97, "asymmetry": 0.33, "isotope": "33S", "quadrupole_coupling_size_MHz": 6.67, "highest_NQR_line_MHz": 3.39}}}, "structure": {"cell": {"a": 3.87, "b": 13.431, "c": 9.748}, "sites": [["Ba", "4c", 0, 0.2571, 0.25], ["Ni", "4c", 0, 0.5297, 0.25], ["Sc", "4a", 0, 0, 0], ["S", "4c", 0, 0.9392, 0.25], ["S", "8f", 0, 0.3739, 0.5579]], "relaxed_in": "r²SCAN", "starting_structure": "a calculated one from the Alexandria database"}, "ground_state": {"method": "r²SCAN", "program": "our DFT code", "energy_above_hull_meV_per_atom": 25, "magnetic_order": "antiferromagnetic", "kind_of_order_is_decided_in_this_method": false}, "notes_on_the_results": {"notes": ["Among the atoms of Sc, Vzz lies along 2 different directions.", "At Ba, Ni, S1 and S2, a coarser mesh of k-points may change the gradient by up to a quarter, or by 0.04 × 10²¹ V/m² where it is small.", "The gradients are those of the magnetic state, whose order, uneven filling of the orbitals or slight distortion can give a site a gradient or an asymmetry that the structure's symmetry forbids. Where it makes a site's atoms differ, the largest is given. Vzz runs from +1.03 to +1.14 at Sc and from +1.93 to +3.97 at S2. An NQR line leaves out the hyperfine field of that order, which would split it.", "Where the asymmetry is near 1, Vzz's sign and axis say little.", "The remaining notes are on the crystal's structure and ground state.", "The magnetic order is undecided, since the lowest states are too close to rank with confidence.", "In its magnetic order, a distortion strains the crystal by up to 0.8% and shifts atoms by up to 0.08 Å, which is averaged out in the structure that is given."]}, "run_times": {"this_property": ["Our DFT code, r²SCAN single point with electric field gradients, 2 runs (24 atoms, spin-polarised): 93 s (225 k-points) and 2.2 min (432 k-points) on 16 vCPUs (AMD EPYC)."]}}